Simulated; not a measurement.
{"formula": "CeV2Al20", "space_group": "Fd-3m", "property": "Bader charges", "method": {"name": "r²SCAN, with Bader's analysis of the density", "program": "our DFT code", "known_error": "In our tests on over 100 crystals, our DFT code's and VASP's mean charges of an element differed by 0.01 e in the median, and by about 0.3 e at most, in perchlorates, where our DFT code's match a calculation with all the electrons."}, "notes": ["Sites are numbered by element in the order of the structure's list, and are given only where an element's atoms differ by 0.05 e or more.", "A Bader charge is not an oxidation state: in a salt it's usually smaller, and in an alloy it also counts how the atoms share the space.", "Our own script averages the atoms' charges, and gives any maximum of the density on a bond between two like atoms of a non-metal or metalloid to those atoms.", "Electrons between the atoms, as in an electride, count as an atom's unless the density has a maximum there.", "The remaining notes are on the crystal's structure and ground state.", "r²SCAN leaves the 4f electron of trivalent Ce at the Fermi level, which can make an insulator a metal. A partly filled 4f shell has several states in r²SCAN, and a calculation can end in one that is up to 0.1 eV per atom above the lowest."], "structure": {"origin_choice": 2, "cell": {"a": 14.419}, "sites": [["Ce", "8a", 0.125, 0.125, 0.125], ["V", "16d", 0.5, 0.5, 0.5], ["Al", "16c", 0, 0, 0], ["Al", "48f", 0.4877, 0.125, 0.125], ["Al", "96g", 0.0589, 0.0589, 0.3255]], "relaxed_in": "r²SCAN", "starting_structure": "a measured one from the Crystallography Open Database"}, "values": {"mean_charges_e": {"Ce": 1.07, "V": -0.38, "Al": -0.02}, "charges_of_unlike_sites_e": {"Al1": 0.06, "Al2": -0.11, "Al3": 0.02}, "mean_basin_volumes_Å3": {"Ce": 20.5, "V": 15.0, "Al": 16.2}}, "ground_state": {"method": "r²SCAN", "program": "our DFT code", "energy_above_hull_meV_per_atom": 0, "magnetic_order": "none"}, "run_times": {"this_property": ["Our DFT code, r²SCAN single point with Bader charges (46 atoms, 5×5×5 k-mesh): 1.7 min on 16 vCPUs (AMD EPYC)."]}}